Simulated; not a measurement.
{"formula": "Mg3NbCo8", "space_group": "P3m1", "property": "Bader charges", "method": {"name": "r²SCAN, with Bader's analysis of the density", "program": "our DFT code", "known_error": "In our tests on over 100 crystals, our DFT code's and VASP's mean charges of an element differed by 0.01 e in the median, and by about 0.3 e at most, in perchlorates, where our DFT code's match a calculation with all the electrons."}, "notes": ["Sites are numbered by element in the order of the structure's list, and are given only where an element's atoms differ by 0.05 e or more.", "A Bader charge is not an oxidation state: in a salt it's usually smaller, and in an alloy it also counts how the atoms share the space.", "Our own script averages the atoms' charges, and gives any maximum of the density on a bond between two like atoms of a non-metal or metalloid to those atoms.", "Electrons between the atoms, as in an electride, count as an atom's unless the density has a maximum there.", "The remaining notes are on the crystal's structure and ground state.", "r²SCAN puts the magnetic metals Cr, Fe and Co too low in energy beside many of their compounds, so one that has been made can seem unstable, most of all where that element is among its competing phases.", "r²SCAN can give a metal moments that are too large, or that the real one lacks, and can choose the wrong order."], "structure": {"cell": {"a": 4.805, "c": 7.821}, "sites": [["Mg", "1a", 0, 0, 0], ["Mg", "1a", 0, 0, 0.3738], ["Mg", "1b", "1/3", "2/3", 0.4903], ["Nb", "1b", "1/3", "2/3", 0.8666], ["Co", "1c", "2/3", "1/3", 0.4368], ["Co", "1c", "2/3", "1/3", 0.9321], ["Co", "3d", 0.4977, 0.5023, 0.1804], ["Co", "3d", 0.8368, 0.1632, 0.6863]], "relaxed_in": "r²SCAN", "starting_structure": "a calculated one from the Alexandria database"}, "values": {"mean_charges_e": {"Mg": 1.58, "Nb": 0.88, "Co": -0.7}, "charges_of_unlike_sites_e": {"Co1": -0.8, "Co2": -0.57, "Co3": -0.74, "Co4": -0.68}, "mean_basin_volumes_Å3": {"Mg": 5.4, "Nb": 15.8, "Co": 15.5}}, "ground_state": {"method": "r²SCAN", "program": "our DFT code", "energy_above_hull_meV_per_atom": 15, "magnetic_order": "ferromagnetic"}, "run_times": {"this_property": ["Our DFT code, r²SCAN single point with Bader charges (12 atoms, 800 k-points, spin-polarised): 94 s on 16 vCPUs (AMD EPYC)."]}}